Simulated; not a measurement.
{"formula": "Ca3Fe3N5", "space_group": "P-1", "property": "surface energy and band edges", "of": {"face": "(0 0 1)", "terminations": ["Ca (out of CaN), with CaN2 at 0.66 Å, Fe at 1.30 Å, Fe at 1.68 Å, CaN2 at 2.32 Å, CaN at 3.01 Å and Fe at 3.68 Å beneath it as cut", "N (out of CaN), with Fe at 0.64 Å, N at 1.30 Å, Ca at 1.43 Å, Fe at 1.68 Å, N at 2.16 Å, N at 2.25 Å, Fe at 2.73 Å, Ca at 2.98 Å, N at 3.11 Å, Fe at 3.77 Å, CaN at 4.44 Å and CaN2 at 5.13 Å beneath it as cut"]}, "method": {"name": "r²SCAN on a slab, with HSE06 for the band edges that are marked so", "program": "dft"}, "notes": ["The cut shares one plane's atoms unevenly between the two sides, and a face that ends in a whole plane can have very different values.", "The cut breaks 18.0 Ca–N (2.40 to 2.82 Å) and 5.1 Fe–N (1.88 to 1.95 Å) bonds per nm², for the two new faces together.", "The slab's two sides differ, so its energy and stress are their means, and any pair of numbers is in the order of the terminations.", "The slab is bare and stoichiometric. A learned potential (PET-OMat) chose its cut and starting positions, from which r²SCAN relaxed it, with its middle held.", "The remaining notes are on the crystal's structure and ground state.", "r²SCAN can choose the wrong magnetic order, or give one to a crystal that really has none."], "caution": "Some of these results are doubtful; see the notes after them.", "structure": {"cell": {"a": 5.647, "b": 6.917, "c": 8.356, "alpha": 107.87, "beta": 106.69, "gamma": 94.9}, "sites": [["Ca", "2i", 0.1556, 0.1637, 0.1985], ["Ca", "2i", 0.1719, 0.372, 0.8873], ["Ca", "2i", 0.3051, 0.9173, 0.6029], ["Fe", "2i", 0.1972, 0.4478, 0.5696], ["Fe", "2i", 0.3874, 0.6289, 0.291], ["Fe", "2i", 0.4073, 0.825, 0.975], ["N", "2i", 0.1099, 0.5681, 0.3793], ["N", "2i", 0.245, 0.7331, 0.1099], ["N", "2i", 0.2525, 0.027, 0.8899], ["N", "2i", 0.327, 0.1994, 0.5066], ["N", "2i", 0.4747, 0.6038, 0.7936]], "relaxed_in": "r²SCAN", "starting_structure": "a calculated one from the Materials Project", "slab": {"atoms": 132, "thickness_A": 22.5, "surface_cell": {"a": 5.65, "b": 13.83, "gamma": 94.9}}}, "values": {"mean_surface_energy_J_per_m2": null, "ionisation_energy_eV": null, "electron_affinity_eV": null}, "ground_state": {"method": "r²SCAN", "program": "dft", "energy_above_hull_meV_per_atom": 0, "magnetic_order": "antiferromagnetic"}, "notes_on_the_results": {"notes": ["The slab, or the cell that it's set against, may not have kept the crystal's state of spins and orbitals, since the slab has under a quarter of that cell's gap. So its figures are unreliable, and none is given as a value.", "The remaining notes are on the crystal's structure and ground state.", "Without a U, the gap in r²SCAN of a compound with moments on an open d shell can be several times too narrow."], "on_the_method": {"known_error": "None applies, since it gives no value."}}, "run_times": {"this_property": ["The learned potential PET-OMat, first guess at the structure, which DFT may not use (44 atoms): 12 s on 4 vCPUs (AMD EPYC).", "The learned potential PET-OMat, screening and relaxations of candidate slabs, 4 runs: from 1.7 min (at most 96 atoms, 1 face) to 17 min (at most 200 atoms, 9 faces) on 16 vCPUs (AMD EPYC), summing to 29 min.", "r²SCAN relaxation in a fixed cell, 8 runs (spin-polarised, cell with vacuum): from 1.8 min (88 atoms, 6 k-points, 8 steps) to 10 min (88 atoms, 21 k-points, 6 steps) on 16 vCPUs (AMD EPYC), summing to 43 min.", "r²SCAN relaxation in a fixed cell, 2 runs (132 atoms, 21 k-points, spin-polarised, cell with vacuum, 6 steps): 9.9 to 18 min each on 32 vCPUs (AMD EPYC).", "r²SCAN single point, 15 runs (spin-polarised): from 44 s (44 atoms, 84 k-points) to 10 min (88 atoms, 40 k-points, cell with vacuum) on 16 vCPUs (AMD EPYC), summing to 67 min.", "r²SCAN single point, 4 runs (132 atoms, 40 k-points, spin-polarised, cell with vacuum): 12 to 26 min each on 32 vCPUs (Intel Xeon), summing to 74 min.", "r²SCAN single point with band energies, 4 runs (spin-polarised): from 19 s (44 atoms, 16 k-points, bands at 1 k-point) to 16 min (176 atoms, 12 k-points, bands at 17 k-points, cell with vacuum) on 16 vCPUs (AMD EPYC), summing to 25 min.", "HSE06 single point with band energies (44 atoms, 16 k-points, bands at 4 k-points, spin-polarised): 82 s on 32 vCPUs (AMD EPYC).", "HSE06 single point, 2 runs (88 atoms, spin-polarised, cell with vacuum): 13 min (4 k-points) and 33 min (8 k-points) on 16 vCPUs (AMD EPYC).", "HSE06 single point (88 atoms, 8 k-points, spin-polarised, cell with vacuum): 19 min on 32 vCPUs (AMD EPYC).", "Together these used 121 vCPU-hours.", "These runs were for 4 cuts of its faces together."]}}